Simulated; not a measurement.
{"formula": "Bi4O3(BO3)2", "space_group": "P2_1/c", "property": "effective masses", "method": {"name": "r²SCAN without spin–orbit coupling or phonons, as the bare bands' conductivity masses, averaged over each edge's carriers at 300 K", "program": "The DFT code and BoltzTraP2 26.3.1"}, "notes": ["A carrier's mass is the harmonic mean over directions.", "The distance to the next band is the least at one k-point, among the states within 0.1 eV of the edge.", "A density-of-states mass gives the effective density of states at 300 K, and can lie under the conductivity mass where a band isn't parabolic.", "Spin–orbit coupling on its heavy atoms can change the masses markedly.", "The remaining notes are on the crystal's structure and ground state.", "With spin–orbit coupling a gap in r²SCAN is usually too narrow, so it needn't be nearer the real one than the gap without."], "caution": "Some of these results are doubtful; see the notes after them.", "structure": {"cell": {"a": 11.14, "b": 6.635, "c": 11.083, "beta": 90.89}, "sites": [["Bi", "4e", 0.0036, 0.0769, 0.1585], ["Bi", "4e", 0.1565, 0.5639, 0.0199], ["Bi", "4e", 0.3053, 0.0489, 0.9908], ["Bi", "4e", 0.492, 0.0167, 0.3467], ["B", "4e", 0.2518, 0.2346, 0.7661], ["B", "4e", 0.2754, 0.7423, 0.2453], ["O", "4e", -0.0003, 0.6036, 0.8946], ["O", "4e", 0.1165, 0.5996, 0.5041], ["O", "4e", 0.1595, 0.678, 0.2206], ["O", "4e", 0.1783, 0.2299, 0.8665], ["O", "4e", 0.2123, 0.1847, 0.1586], ["O", "4e", 0.3127, 0.7119, 0.8604], ["O", "4e", 0.3524, 0.7449, 0.6481], ["O", "4e", 0.3645, 0.1568, 0.7828], ["O", "4e", 0.421, 0.1547, 0.5135]], "relaxed_in": "r²SCAN", "starting_structure": "a measured one from the Crystallography Open Database"}, "values": {"electron_mass_mₑ": 0.99, "electron_masses_by_direction_mₑ": {"at 9° from [101]": 0.61, "at 9° from [10−1]": 1.2, "along b": 1.8}, "electron_density_of_states_mass_mₑ": 1.0, "effective_density_of_conduction_states_at_300_K_per_cm3": 2.6e+19, "conduction_bottom_at": "Γ", "distance_to_the_next_conduction_band_eV": 0.28, "hole_mass_mₑ": 5.5, "hole_masses_by_direction_mₑ": {"at 6° from the normal to the bc plane": 4.1, "at 6° from c": 5.5, "along b": 8.6}, "hole_density_of_states_mass_mₑ": 4.4, "effective_density_of_valence_states_at_300_K_per_cm3": 2.3e+20, "valence_top_at": "Γ", "distance_to_the_next_valence_band_eV": 0.0}, "ground_state": {"method": "r²SCAN", "program": "dft", "energy_above_hull_meV_per_atom": 0, "magnetic_order": "none"}, "notes_on_the_results": {"notes": ["The remaining notes are on the crystal's structure and ground state.", "The ground state's band edges weren't searched for again with spin–orbit coupling, so its gap with that may be too wide.", "Without spin–orbit coupling, a wide gap in r²SCAN of an oxide of Bi is typically within about 10% of the measured edge of absorption."], "on_the_method": {"known_error": "We have no test on bands as narrow as its holes', whose masses depend strongly on the functional, and whose real carriers often hop as small polarons."}}, "run_times": {"this_property": ["r²SCAN single point with band energies, 6 runs (60 atoms, 12 k-points): from 21 s (bands at 12 k-points) to 3.2 min (bands at 320 k-points) on 16 vCPUs (AMD EPYC), summing to 11 min.", "BoltzTraP2, band interpolation and Boltzmann transport (60 atoms, 10 bands, 437 irreducible k-points): 10 s on 4 vCPUs (AMD EPYC).", "Together these used 2.9 vCPU-hours."]}}